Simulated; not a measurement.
{"formula": "MgGa2Cl6", "space_group": "C2/c", "property": "Bader charges", "method": {"name": "r²SCAN+rVV10, with Bader's analysis of the density", "program": "our DFT code", "known_error": "In our tests on over 100 crystals, our DFT code's and VASP's mean charges of an element differed by 0.01 e in the median, and by about 0.3 e at most, in perchlorates, where our DFT code's match a calculation with all the electrons."}, "notes": ["Sites are numbered by element in the order of the structure's list, and are given only where an element's atoms differ by 0.05 e or more.", "A Bader charge is not an oxidation state: in a salt it's usually smaller, and in an alloy it also counts how the atoms share the space.", "Our own script averages the atoms' charges, and gives any maximum of the density on a bond between two like atoms of a non-metal or metalloid to those atoms.", "The remaining notes are on the crystal's structure and ground state.", "The gap of a halide in r²SCAN+rVV10 is typically 25 to 35% too narrow, by our tests."], "caution": "The crystal's structure or ground state is in some doubt; see the notes after the results.", "values": {"mean_charges_e": {"Mg": 1.73, "Ga": 1.13, "Cl": -0.67}, "charges_of_unlike_sites_e": {"Cl1": -0.86, "Cl2": -0.53, "Cl3": -0.6}, "mean_basin_volumes_Å3": {"Mg": 5.8, "Ga": 15.1, "Cl": 31.6}}, "structure": {"cell": {"a": 13.791, "b": 10.616, "c": 6.32, "beta": 100.92}, "sites": [["Mg", "4e", 0, 0.0518, 0.25], ["Ga", "8f", 0.0879, 0.4234, 0.2609], ["Cl", "8f", 0.1031, 0.0898, 0.5931], ["Cl", "8f", 0.1731, 0.425, 0.6118], ["Cl", "8f", 0.1269, 0.2502, 0.1152]], "relaxed_in": "r²SCAN+rVV10", "starting_structure": "a calculated one from the Alexandria database"}, "ground_state": {"method": "r²SCAN+rVV10", "program": "our DFT code", "energy_above_hull_meV_per_atom": 65, "magnetic_order": "none"}, "notes_on_the_results": {"notes": ["The remaining notes are on the crystal's structure and ground state.", "The crystal's relaxation moved far from the starting structure."]}, "run_times": {"this_property": ["Our DFT code, r²SCAN+rVV10 single point with Bader charges (18 atoms, 90 k-points): 20 s on 16 vCPUs (Intel Xeon)."]}}